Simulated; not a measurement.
{"step": "Ge–H + HF → Ge–F + H₂", "site": "a dangling bond on Ge, backed by three O", "place": "3.7 Å into the amorphous GeO₂ from interface 2, Ge(001) under GeO₂", "stack": "GeO₂ on Ge(001)", "series": ["a molecule that takes the H off one passivated site (at H104, a dangling bond on Ge, backed by three O) in a stack of GeO₂ on Ge(001), by the molecule", "the step X–H + HF → X–F + H₂ (X is the site's own atom), at the dangling bonds in a stack of GeO₂ on Ge(001)"], "model": "The clean cell has 193 atoms and is 11.4 × 11.4 Å in the plane. It repeats 18 Å of Ge and 11 Å of amorphous GeO₂, with no vacuum. In the plane the Ge has r²SCAN's lattice constant (a = 5.677 Å). The film is one small, fully bonded network of about 3.6 g/cm³, which stands in for the glass. The channel's atoms with one, two and three bonds to O number 4, 4 and 0 at interface 1, and 1, 4 and 3 at interface 2. The cell is one of 48 networks that were annealed by switching bonds under a model of springs, with six H atoms on chosen sorts of site. The learned potential PET-MAD relaxed the lowest, and r²SCAN chose among eight for a low energy, a clean gap, a small field in the channel and a usual density. The cell was aged until 47 anneals and pushes with PET-MAD proposed nothing that r²SCAN put 0.01 eV lower. r²SCAN then relaxed its atoms and its period. A real interface has many local structures, and this is only one.", "method": "Plane-wave PAW DFT in our DFT code, with waves that fade out about a cutoff of 510 eV and end at 561, the one k-point (¼, ¼, ¼) and 0.01 eV of Gaussian smearing. A model of springs sketched routes for this step, with its possible partners and the sides from which they meet. A learned potential followed those, and proposed 3 routes. The meta-GGA r²SCAN took a single point at each one's top, and relaxed the ends of each, with all atoms free in a fixed lattice. It ran a climbing-image nudged elastic band of five inner images on 1 of them. The screened hybrid HSE06 then relaxed that route's ends and band again. The values in the double range-separated hybrid HISS are single points on HSE06's structures. The values in r²SCAN+rVV10 and the GGA RPBE are single points on r²SCAN's structures. The periodic images of each stage's fitted dipole are removed by this study's own model of layered dielectrics. Every functional's start, top and end were solved with a search for lower electronic states. This is one step at one site of one model, and another mechanism can be lower. The energies have no vibrations, tunnelling or temperature.", "known_errors": "Against 10 measured activation energies of H₂'s reaction with dangling bonds and of the H's loss, with zero-point terms, HSE06 was 0.35 eV off on average (16% of their size). That missed our marks, but beat predicting no change between like cases. The others' mean misses were: HISS 0.36 eV (17%), r²SCAN 0.39 eV (18%). At the Si and Ge of a channel, its barriers counted from H₂ in the gas were on average 0.33 eV too low (21%), and its energies to free an H atom 0.48 eV too high (18%). Some of the measured barriers count from H₂ dissolved in the oxide, which could move that first error by 0.1 eV (6%) either way. Those are all in Si, SiGe, SiC or SiO₂, and no other material's, passivant's or step's energy was checked. In 162 cases drawn at random, a wider search from another seed found a top over 0.1 eV lower in r²SCAN for 11, by up to 1.05 eV (65% of its barrier). In 124 cases, VASP's r²SCAN barrier on the same structures differed by 0.01 eV on average (0.9%). A site alone was relaxed once from the clean stack's structure, with no search for lower forms. ", "conventions": "The reaction energy is the end's less the start's. Each is this route's own local minimum, with the reactants or the products side by side, and their lowest form can lie well under it. Atoms keep their numbers in the clean stack, but for added ones and the site's own H, which follow those, and z runs across the layers. Each near atom is given in one periodic image, so a bond may cross the cell's edge. An IAO charge is an atom's charge in our DFT code's intrinsic atomic orbitals.", "bonds_in_HSE06": {"broken": ["Ge103–H194", "F195–H196"], "formed": ["Ge103–F195", "H194–H196"]}, "barrier_eV": {"HSE06": 1.9, "HISS": 2.0, "r²SCAN": 1.82, "r²SCAN+rVV10": 1.83, "RPBE": 1.77}, "reverse_barrier_eV": {"HSE06": 1.84, "HISS": 1.96, "r²SCAN": 1.73, "r²SCAN+rVV10": 1.71, "RPBE": 1.9}, "reaction_energy_eV": {"HSE06": 0.06, "HISS": 0.04, "r²SCAN": 0.09, "r²SCAN+rVV10": 0.12, "RPBE": -0.13}, "eV over the neutral passivated site alone and HF in the gas": {"start": {"HSE06": -0.24, "HISS": -0.3, "r²SCAN": -0.5, "r²SCAN+rVV10": -0.67, "RPBE": 0.15}, "top": {"HSE06": 1.66, "HISS": 1.7, "r²SCAN": 1.32, "r²SCAN+rVV10": 1.16, "RPBE": 1.92}, "end": {"HSE06": -0.18, "HISS": -0.25, "r²SCAN": -0.41, "r²SCAN+rVV10": -0.55, "RPBE": 0.02}}, "eV over the neutral passivated site alone and H₂ in the gas": {"start": {"HSE06": -0.07, "HISS": -0.07, "r²SCAN": -0.14, "r²SCAN+rVV10": -0.25, "RPBE": 0.21}, "top": {"HSE06": 1.83, "HISS": 1.93, "r²SCAN": 1.68, "r²SCAN+rVV10": 1.57, "RPBE": 1.98}, "end": {"HSE06": -0.01, "HISS": -0.02, "r²SCAN": -0.05, "r²SCAN+rVV10": -0.14, "RPBE": 0.08}}, "reaction_energy_between_the_separated_parts_eV": {"HSE06": -0.17, "HISS": -0.23, "r²SCAN": -0.36, "r²SCAN+rVV10": -0.41, "RPBE": -0.06}, "agreement_of_the_functionals": {"spread_of_the_barrier": "0.23 eV, or 12% of HSE06's barrier", "all_give_the_reaction_energy_one_sign": false}, "paths": {"HSE06": {"distance_along_it_angstrom": [0.0, 1.72, 3.9, 6.46, 9.15, 10.27, 11.44], "uncorrected_energy_eV": [0.0, 1.9, 0.62, 0.21, 0.07, 0.07, 0.06], "lengths_angstrom": {"Ge103–H194": [1.51, 1.76, 3.19, 4.4, 5.96, 5.27, 6.32], "Ge103–F195": [2.78, 2.02, 1.72, 1.71, 1.71, 1.71, 1.71], "H194–H196": [2.24, 0.93, 0.74, 0.74, 0.75, 0.75, 0.75], "F195–H196": [0.98, 1.3, 2.2, 2.89, 4.3, 4.83, 4.6]}}, "r²SCAN": {"distance_along_it_angstrom": [0.0, 1.71, 3.27, 5.42, 7.24, 8.86, 10.35], "uncorrected_energy_eV": [0.0, 1.82, 0.83, 0.34, 0.18, 0.12, 0.09], "lengths_angstrom": {"Ge103–H194": [1.51, 1.76, 2.78, 3.96, 4.79, 5.71, 6.28], "Ge103–F195": [2.77, 2.03, 1.74, 1.72, 1.71, 1.71, 1.71], "H194–H196": [2.24, 0.93, 0.74, 0.74, 0.74, 0.74, 0.74], "F195–H196": [0.99, 1.32, 2.05, 2.39, 3.26, 3.92, 4.59]}}}, "hydrogen's_vibrations_in_r²SCAN": {"moving_atoms_with_all_others_held": ["H194", "H196"], "harmonic_modes_per_cm": {"start": [648, 834, 945, 1086, 2224, 2556], "top": ["945i", 340, 1075, 1113, 1499, 2193], "end": [82, 122, 177, 217, 391, 4385]}, "zero_point_energy_to_add_eV": {"barrier": {"H": -0.129, "D": -0.091}, "reverse_barrier": {"H": 0.052, "D": 0.037}, "reaction_energy": {"H": -0.181, "D": -0.128}}}, "rates": {"about": "Estimates as (kT/h) exp(−barrier/kT), with any zero-point term above, and with no entropy or tunnelling. They are for atoms that already lie as at that end, so the supply of a reactant isn't in them. A barrier under 0.15 eV has none, nor has a path with no top between its ends, or an end that is held or that lies over a dip. The isotope ratio is from the harmonic partition functions of the modes above. An error of 0.1 eV is a factor of 18 at 125 °C, and of 6 at 400 °C.", "forward at 125 °C": {"log10_per_second": {"HSE06": -9.5, "HISS": -10.8, "r²SCAN": -8.5, "r²SCAN+rVV10": -8.6, "RPBE": -7.9}, "spread_in_decades": 2.9, "rate_over_that_with_D_for_every_moving_H": 3.0}, "forward at 400 °C": {"log10_per_second": {"HSE06": -0.1, "HISS": -0.9, "r²SCAN": 0.5, "r²SCAN+rVV10": 0.4, "RPBE": 0.9}, "spread_in_decades": 1.8, "rate_over_that_with_D_for_every_moving_H": 2.0}, "reverse at 125 °C": {"log10_per_second": {"HSE06": -11.0, "HISS": -12.5, "r²SCAN": -9.6, "r²SCAN+rVV10": -9.4, "RPBE": -11.8}, "spread_in_decades": 3.1, "rate_over_that_with_D_for_every_moving_H": 1.7}, "reverse at 400 °C": {"log10_per_second": {"HSE06": -1.0, "HISS": -1.9, "r²SCAN": -0.2, "r²SCAN+rVV10": 0.0, "RPBE": -1.5}, "spread_in_decades": 1.9, "rate_over_that_with_D_for_every_moving_H": 1.8}}, "electrons_in_HSE06": {"gap of Ge, eV": 0.67, "start": {"iao_charges": {"H194": -0.1, "F195": -0.52, "H196": 0.44, "Ge103": 1.4}}, "top": {"iao_charges": {"H194": -0.1, "F195": -0.55, "H196": 0.28, "Ge103": 1.6}}, "end": {"iao_charges": {"H194": -0.01, "F195": -0.52, "H196": 0.01, "Ge103": 1.74}}}, "ends_in_HSE06": {"start": [{"atom": "H194", "bonds_angstrom": {"Ge103": 1.508}}, {"atom": "F195", "bonds_angstrom": {"H196": 0.981}}, {"atom": "H196", "bonds_angstrom": {"F195": 0.981}}, {"atom": "Ge103", "bonds_angstrom": {"H194": 1.508, "O177": 1.734, "O152": 1.747, "O142": 1.782}, "bond_angles_degrees": [101.9, 105.5, 106.4, 107.5, 115.3, 118.6]}], "end": [{"atom": "H194", "bonds_angstrom": {"H196": 0.746}}, {"atom": "F195", "bonds_angstrom": {"Ge103": 1.708}}, {"atom": "H196", "bonds_angstrom": {"H194": 0.746}}, {"atom": "Ge103", "bonds_angstrom": {"O177": 1.707, "F195": 1.708, "O152": 1.725, "O142": 1.742}, "bond_angles_degrees": [107.1, 107.6, 108.1, 109.3, 110.3, 114.2]}]}, "near_atoms_in_HSE06_angstrom": {"start": {"H196": [1.1, 0.62, 0.63], "H194": [-0.76, -0.27, -0.24], "F195": [1.56, -0.19, 0.33], "Ge103": [-0.46, -1.5, -1.05], "O149": [0.45, 1.88, 0.89], "O152": [0.2, -1.21, -2.64], "O177": [0.49, -2.76, -0.32], "O160": [-1.3, 0.51, 2.61], "O142": [-2.03, -2.25, -1.44], "Ge100": [-0.59, 2.09, 2.33], "Ge116": [1.32, 3.18, 0.02], "O140": [2.4, 2.3, -1.01], "O159": [-3.49, -0.57, 0.29], "Ge114": [1.35, -0.1, -3.29], "Ge130": [1.59, -3.04, 0.97], "O157": [-2.96, 0.3, -2.24], "Ge108": [-3.37, -1.14, -1.35], "O189": [2.81, -0.17, -2.36], "Ge107": [3.55, 1.04, -1.35], "O169": [3.18, -2.42, 0.59], "O176": [-1.8, 3.19, 1.74], "O179": [3.24, -0.5, 2.54], "O180": [4.34, 0.28, 0.01], "Ge120": [4.08, -1.04, 1.11], "O105": [4.81, 1.76, -2.31], "Ge111": [-2.98, 4.25, 2.51], "H106": [5.36, 2.4, -1.87], "O184": [-4.42, 3.27, 2.77], "O173": [-3.55, 5.42, 1.34], "O136": [-5.29, 4.95, -1.98]}, "top, those over 0.1 Å from the start": {"H196": [0.0, 0.0, 0.0], "H194": [-0.9, -0.21, -0.11], "F195": [1.21, -0.38, -0.27], "Ge103": [-0.24, -1.54, -1.06], "O177": [0.45, -2.88, -0.25], "O142": [-1.89, -2.13, -1.33], "Ge108": [-3.28, -1.07, -1.32], "O189": [2.89, -0.14, -2.46]}, "end, those over 0.1 Å from the start": {"H196": [-4.28, 2.26, -0.28], "H194": [-4.56, 2.95, -0.27], "F195": [-0.39, -0.21, -0.36], "Ge103": [-0.37, -1.68, -1.23], "O152": [0.24, -1.34, -2.81], "O189": [2.73, -0.19, -2.26], "O169": [3.08, -2.27, 0.51], "O180": [4.2, 0.38, 0.11], "H106": [5.43, 2.26, -1.84]}}, "run_times": ["r²SCAN relaxation in our DFT code (193 atoms): 119 s on 16 vCPUs (AMD EPYC).", "r²SCAN single point with a search for lower states in our DFT code, 5 runs (193 to 195 atoms): 159 to 351 s each on 16 vCPUs (AMD EPYC, Intel Xeon).", "sketches of the reaction's routes from a model of springs: 6 s on 2 vCPUs (Intel Xeon).", "searches for saddles and their ends with a learned potential, and not DFT (195 atoms): 130 s on one shared H100.", "r²SCAN single point in our DFT code, 3 runs (195 atoms): 48 to 86 s each on 16 vCPUs (AMD EPYC, Intel Xeon, Intel Xeon 6975P-C).", "r²SCAN relaxation of a reaction's end in our DFT code, 7 runs (193 to 195 atoms): 197 to 458 s each on 16 vCPUs (AMD EPYC 9755, Intel Xeon, Intel Xeon 6975P-C).", "r²SCAN elastic band in our DFT code (195 atoms): 1,941 s on 32 vCPUs (AMD EPYC 9755).", "HSE06 relaxation in our DFT code (193 atoms): 317 s on 32 vCPUs (AMD EPYC).", "HSE06 single point with a search for lower states in our DFT code (193 atoms): 48 s on one H200.", "HSE06 relaxation of a reaction's end in our DFT code, 2 runs (195 atoms): 334 to 553 s each on 32 vCPUs (AMD EPYC, AMD EPYC 9755).", "HSE06 elastic band in our DFT code (195 atoms): 6,756 s on 32 vCPUs (AMD EPYC 9755).", "HSE06 single point with a search for lower states in our DFT code, 4 runs (193 to 195 atoms): 43 to 45 s each on one H100.", "HSE06 relaxation of a reaction's end in our DFT code (193 atoms): 18 s on one H100.", "HISS single point with a search for lower states in our DFT code, 4 runs (193 to 195 atoms): 58 s each on one H100.", "HISS single point with a search for lower states in our DFT code (193 atoms): 60 s on one H200.", "RPBE single point with a search for lower states in our DFT code, 5 runs (193 to 195 atoms): 149 to 216 s each on 16 vCPUs (AMD EPYC, Intel Xeon).", "r²SCAN+rVV10 single point with a search for lower states in our DFT code, 5 runs (193 to 195 atoms): 150 to 412 s each on 16 vCPUs (AMD EPYC, Intel Xeon).", "r²SCAN displacements of hydrogen in our DFT code, 3 runs (195 atoms): 470 to 1,095 s each on 16 vCPUs (AMD EPYC, Intel Xeon)."]}